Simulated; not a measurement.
{"formula": "Ag3PO4", "space_group": "C2/c", "property": "surface energy and band edges", "of": {"face": "(1 1 -1)", "termination": "half a plane of Ag, with O at 0.10 Å beneath it as cut"}, "method": {"name": "r²SCAN on a slab, with HSE06 for the band edges that are marked so", "program": "dft", "known_error": "In our tests on ten faces, ionisation energies were on average 0.4 eV off in HSE06 and 0.8 in r²SCAN, and up to 1.1 and 1.7 too low (MgO), and seven faces' affinities 0.3 and 0.4 eV off on average, and up to 0.9 and 1.2; the surface energy is untested."}, "notes": ["The cut leaves half of one plane on each side, and a face that ends in a whole plane can have very different values.", "The cut breaks 19.3 Ag–O (2.32 to 2.55 Å) bonds per nm², besides 3.9 Ag–Ag (3.07 to 3.18 Å) contacts, for the two new faces together.", "The slab is bare and stoichiometric. A learned potential (PET-OMat) chose its cut and starting positions, from which r²SCAN relaxed it, with its middle held. A reconstruction may have been missed.", "The remaining notes are on the crystal's structure and ground state.", "r²SCAN puts Cu's and Ag's filled d levels too high, so such a compound's gap is typically 0.8 to 1.5 eV too narrow, and can close."], "caution": "Some of these results are doubtful; see the notes after them.", "structure": {"cell": {"a": 9.996, "b": 4.942, "c": 9.988, "beta": 116.16}, "sites": [["Ag", "4a", 0, 0, 0], ["Ag", "8f", 0.2369, 0.447, 0.0955], ["P", "4e", 0, 0.5084, 0.25], ["O", "8f", 0.084, 0.3278, 0.389], ["O", "8f", 0.1124, 0.312, 0.7224]], "relaxed_in": "r²SCAN", "starting_structure": "a guess, made by putting other elements into another crystal's structure, and relaxing or resizing it with learned potentials", "slab": {"atoms": 160, "thickness_A": 21.4, "surface_cell": {"a": 9.32, "b": 11.15, "gamma": 86.5}}}, "values": {"surface_energy_J_per_m2": 0.45, "ionisation_energy_eV": 5.76, "electron_affinity_eV": 5.0, "ionisation_energy_hse06_eV": 6.47, "electron_affinity_hse06_eV": 4.7, "gap_at_face_eV": 0.76, "tensile_surface_stress_averaged_over_directions_N_per_m": 1.1, "outer_atoms_move_out_from_slab_middle_A": {"Ag": -0.11}}, "ground_state": {"method": "r²SCAN", "program": "dft", "energy_above_hull_meV_per_atom": 0, "magnetic_order": "none"}, "notes_on_the_results": {"notes": ["Relaxing moves Ag atoms by up to 1.5 Å, so the values are of a face that has rearranged, and may no longer end as it was cut.", "The surface stress isn't converged with thickness: a thinner slab gives 0.5 N/m."]}, "run_times": {"this_property": ["The learned potential PET-OMat, first guess at the structure, which DFT may not use (16 atoms): 11 s on 4 vCPUs (AMD EPYC).", "The learned potential PET-OMat, screening and relaxations of candidate slabs, 3 runs (at most 128 atoms): from 1.9 min (1 face) to 12 min (15 faces) on 16 vCPUs (Intel Xeon), summing to 17 min.", "r²SCAN relaxation in a fixed cell, 8 runs (cell with vacuum): from 48 s (48 atoms, 15 k-points, 8 steps) to 8.6 min (160 atoms, 9 k-points, 8 steps) on 16 vCPUs (AMD EPYC), summing to 22 min.", "r²SCAN single point, 16 runs: from 15 s (32 atoms, 72 k-points) to 4.0 min (160 atoms, 9 k-points, cell with vacuum) on 16 vCPUs (AMD EPYC), summing to 20 min.", "r²SCAN single point (16 atoms, 144 k-points): 30 s on 4 vCPUs (AMD EPYC).", "r²SCAN single point with band energies, 4 runs (cell with vacuum): from 2.3 min (80 atoms, 18 k-points, bands at 18 k-points) to 7.7 min (160 atoms, 9 k-points, bands at 14 k-points) on 16 vCPUs (AMD EPYC), summing to 19 min.", "r²SCAN single point with band energies, 2 runs (16 atoms, bands at 1 k-point): 12 s (64 k-points) and 15 s (98 k-points) on 4 vCPUs (AMD EPYC).", "HSE06 single point with band energies (16 atoms, 64 k-points, bands at 1 k-point): 22 s on 16 vCPUs (AMD EPYC).", "HSE06 single point, 4 runs (cell with vacuum): from 1.8 min (64 atoms, 6 k-points) to 3.8 min (96 atoms, 4 k-points) on 16 vCPUs (AMD EPYC), summing to 12 min.", "Together these used 24 vCPU-hours.", "These runs were for 4 cuts of its faces together."]}}